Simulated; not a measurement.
{"defect": "a vacancy of N", "place": "6.2 Å into the GaN from interface 2, the N face, (000-1), of GaN under HfO₂", "stack": "HfO₂ on GaN(0001)", "series": ["the N vacancy in a stack of HfO₂ on GaN(0001), by its depth at interface 2, the N face, (000-1), of GaN under HfO₂", "the N vacancy in a stack of HfO₂ on GaN(0001), by its depth at interface 1, the Ga face, (0001), of GaN under HfO₂"], "model": "The clean cell has 263 atoms and is 11.5 × 11.5 Å in the plane. It repeats 13 Å of GaN and 10 Å of amorphous HfO₂, with no vacuum. The cell is a periodic stack of 13 Å of GaN(0001), at its own r²SCAN lattice in the plane, and 10 Å of amorphous HfO₂, of about 9.7 g/cm³. The channel's two faces have 14 Ga–O, 12 N–Hf, 3 N–H and 1 Ga–H bonds. The film has just enough oxygen to close every shell. The learned potentials NEP89 and PET-MAD melted the film and cooled it over about 110 ps, with restraints that kept the faces' chosen bonds, the layers and a small dipole, and kept it from crystallising. It was chosen from several such quenches for a clean gap and a weak field in the channel, in r²SCAN. r²SCAN made and undid 12 defects in it, to let it settle, and relaxed its atoms and its period. A real interface has many local structures, and this is only one model.", "method": "Plane-wave PAW DFT in our DFT code, with waves that fade out about a cutoff of 510 eV and end at 561, the one k-point (¼, ¼, ¼) and 0.01 eV of Gaussian smearing. The meta-GGA r²SCAN and the screened hybrid HSE06 each relaxed all the atoms, at a fixed lattice. The learned potential PET-MAD, which knows no charge, relaxed 86 starts near this site and proposed 28 forms. Rough neutral single points, and then the relaxed states' orbitals, suggested which charges could be stable with the Fermi level between about -0.2 and 3.5 eV on HSE06's scale below. No charge past ±4 was tried, nor past ±2 in a cell that differs from the clean one only by an O atom or an added H. r²SCAN relaxed the likeliest forms, and some that were built by rule, with the charge +3, +2, +1, 0, −1, −2, −3 or −4. In each charge that it held, it also relaxed any new form among the lowest two that another learned potential found from those forms and 32 or more distortions. That search had two rounds, whose starts and forms are counted together, repeats included. The second had more and other distortions, and handed up to twice as many forms to r²SCAN. HSE06 relaxed the lowest of them and further starts, with the charge +3, +2, +1, 0, −1 or −2. Each charge's lowest state was then solved again, in every functional, with a free spin and a search for lower electronic states. A charge counts only if it stays at the defect. Its periodic images are removed by this study's own solution of Komsa and Pasquarello's model, with a Gaussian charge and a fitted dipole between layers of calculated permittivity, lined up at the far atoms. As a check, HSE06 relaxed each state again in a cell of twice the area, without that search. A layer's band edges are calculated apart, in the same functional on a k-mesh, and lined up by the potential at its inner atoms. They are the bulk material's, and lack a thin layer's confinement, though a monolayer's are those of the lone sheet. A crystal's have r²SCAN's shift from spin–orbit coupling, which nothing else has, and a glass's lie in the tails of its bands. No energy has vibrations or temperature.", "known_errors": "Against 10 measured levels of dangling bonds at Si and SiC under SiO₂, HSE06 was 0.58 eV off on average (28% of the gap). That failed our check, as it did no better between like cases than predicting no change. On Si its +1/0 levels were on average 0.31 eV too low (28%), and its 0/−1 levels 0.13 eV too high (12%). On SiC those of a C adatom over a second-layer C, which may not be the measured centre, were 2.01 eV too high (62%). On the hollow site, which was tried afterwards, its +1/0 level was 0.43 eV too low (13%), and its 0/−1 level 0.92 eV too high (28%). Against 46 measured levels of main-group defects in bulk crystals, placed in the middle of such stacks' channels, HSE06 gave a value for 43, and was 0.13 eV off on average (7% of the gap). That missed our marks, but beat predicting no change between like cases. Against 24 measured levels of transition metals placed likewise, HSE06 was 0.18 eV off on average (13% of the gap). That passed our check. Against 9 measured levels in insulators, which are less surely assigned, HSE06 gave a value for 7, and was 0.54 eV off on average (8% of the insulator's calculated gap), mostly too low. That missed our marks, but beat predicting no change between like cases. Against 36 measured valence offsets at insulators, HSE06 was 0.73 eV off on average (36% of their size), mostly too low. That missed our marks, but beat predicting no change between like cases. HSE06's isotropic hyperfine couplings were a median of 22% from 9 measured ones. That missed our marks, but beat predicting no change between like cases. This stack's HSE06 barrier for holes from GaN into amorphous HfO₂, at its (0001) face, is 0.45 eV (75%) over the median of 5 laboratories' measurements, which span 1.1 eV. This stack's HSE06 barrier for holes from GaN into amorphous HfO₂, at its (000-1) face, is 0.71 eV (51%) under one laboratory's measurement. A 4×4 k-mesh moved r²SCAN's formation energies of seven defects by up to 0.03 eV (about 1%) in a stack on Si that is 12 Å wide, and a Si vacancy's by 0.18 eV (about 5%) in one of 11 Å. The search for forms had one round unless the method says two, and it can miss a lower one, above all in a glass. After one round, a harder search put some charge over 0.1 eV lower in r²SCAN in 18 of 70 random defects, by 0.55 eV on average (19% of those formation energies) and up to 1.3. After two, a third round did so in 8 of 50 others, by 0.47 eV on average (23% of those formation energies) and up to 1.0. A state with fewer than two unpaired electrons had our DFT code's light search for lower electronic states, and its standard one lowered none of 180 such states. In 139 defects, VASP's r²SCAN levels on the same structures differed by 0.02 eV on average (0.8% of the first layer's HSE06 gap).", "conventions": "Edges, levels and orbitals count from each functional's own valence edge of GaN, where that layer comes nearest to the defect. A formation energy has the Fermi level there, and exchanges atoms with N₂ molecules. Atoms keep their numbers in the clean stack. The near atoms' places count from the defect's centre, with z across the layers. Each is at its periodic image nearest that, so a bond may cross the cell's edge. An IAO charge is an atom's charge in our DFT code's intrinsic atomic orbitals. A distortion includes any shift of whole layers against each other, which so small a cell can exaggerate.", "the_site_in_the_clean_stack_in_HSE06": {"atoms": [{"atom": "N64", "bonds_angstrom": ["Ga 1.942", "Ga 1.943", "Ga 1.948", "Ga 1.965"], "bond_angles_degrees": [109.0, 109.4, 109.5, 109.5, 109.6, 109.9], "iao_charge": -0.85}], "distances_between_its_neighbours_angstrom": [3.17, 3.18, 3.18, 3.18, 3.19, 3.19]}, "band_edges_eV": {"HSE06": {"GaN": {"valence": 0.0, "conduction": 3.21}, "amorphous HfO₂": {"valence": -0.62, "conduction": 4.94}}, "HISS": {"GaN": {"valence": 0.0, "conduction": 4.06}, "amorphous HfO₂": {"valence": -0.76, "conduction": 5.59}}, "TASK": {"GaN": {"valence": 0.0, "conduction": 3.11}, "amorphous HfO₂": {"valence": -0.49, "conduction": 4.83}}, "r²SCAN": {"GaN": {"valence": 0.0, "conduction": 2.36}, "amorphous HfO₂": {"valence": -0.42, "conduction": 4.02}}, "G₀W₀ from HSE06, in the bulk crystal, on HSE06's scale, with no like correction to the defect's levels": {"known_error": "G₀W₀'s edges aren't shown to be better than the hybrids'. It has no vertex terms or vibrations, its gap of Si is 1.41 eV, or 26% over the 1.12 measured at room temperature, and a start from r²SCAN made seven crystals' gaps 6 to 15% narrower.", "GaN": {"valence": -0.8, "conduction": 3.11}}}, "lowest held charges as the Fermi level rises through the gap of GaN": {"HSE06": ["+3", "+1", "0", "−1"], "HISS": ["+3", "+1", "−1"], "TASK": ["+3", "+1", "−1"], "r²SCAN": ["+3", "+1"]}, "charge_transition_levels": [{"charges": "+3/+2", "eV": {"HSE06": 0.65, "HISS": 1.1, "TASK": 0.15, "r²SCAN": 0.06}, "against GaN": {"in the gap": ["HSE06", "HISS", "TASK", "r²SCAN"]}, "in_HSE06": {"both_charges_can_be_the_lowest": false, "mass_weighted_distortion_angstrom_root_u": 6.0, "note": "The two charges differ in their bonds, so the distortion and any relaxation energy include that rebonding, which may have a barrier.", "from the edges of GaN, eV": {"over_valence": 0.65, "under_conduction": 2.56}, "from the edges of amorphous HfO₂, eV": {"over_valence": 1.27, "under_conduction": 4.28}, "at the fixed atoms of charge +3": {"vertical_level_eV": 1.67, "relaxation_energy_eV": 1.01}, "at the fixed atoms of charge +2": {"vertical_level_eV": -0.26, "relaxation_energy_eV": 0.91}, "eV in a cell of twice the area": 0.65}}, {"charges": "+3/+1", "eV": {"HSE06": 0.58, "HISS": 1.02, "TASK": 0.04, "r²SCAN": 0.03}, "against GaN": {"in the gap": ["HSE06", "HISS", "TASK", "r²SCAN"]}, "in_HSE06": {"both_charges_can_be_the_lowest": true, "mass_weighted_distortion_angstrom_root_u": 9.1, "note": "The two charges differ in their bonds, so the distortion and any relaxation energy include that rebonding, which may have a barrier.", "from the edges of GaN, eV": {"over_valence": 0.58, "under_conduction": 2.63}, "from the edges of amorphous HfO₂, eV": {"over_valence": 1.2, "under_conduction": 4.36}, "eV in a cell of twice the area": 0.57}}, {"charges": "+2/+1", "eV": {"HSE06": 0.51, "HISS": 0.94, "TASK": -0.06, "r²SCAN": -0.01}, "against GaN": {"in the gap": ["HSE06", "HISS"], "under the valence edge": ["TASK", "r²SCAN"]}, "in_HSE06": {"both_charges_can_be_the_lowest": false, "mass_weighted_distortion_angstrom_root_u": 3.7, "from the edges of GaN, eV": {"over_valence": 0.51, "under_conduction": 2.7}, "from the edges of amorphous HfO₂, eV": {"over_valence": 1.12, "under_conduction": 4.43}, "at the fixed atoms of charge +2": {"vertical_level_eV": 1.47, "relaxation_energy_eV": 0.97}, "at the fixed atoms of charge +1": {"vertical_level_eV": -0.34, "relaxation_energy_eV": 0.85}, "eV in a cell of twice the area": 0.49}}, {"charges": "+1/0", "eV": {"HSE06": 3.09, "HISS": 3.62, "TASK": 2.65, "r²SCAN": 2.42}, "against GaN": {"in the gap": ["HSE06", "HISS", "TASK"], "over the conduction edge": ["r²SCAN"]}, "in_HSE06": {"both_charges_can_be_the_lowest": true, "mass_weighted_distortion_angstrom_root_u": 3.7, "from the edges of GaN, eV": {"over_valence": 3.09, "under_conduction": 0.12}, "from the edges of amorphous HfO₂, eV": {"over_valence": 3.7, "under_conduction": 1.85}, "at the fixed atoms of charge +1": {"vertical_level_eV": 3.79, "relaxation_energy_eV": 0.7}, "at the fixed atoms of charge 0": {"vertical_level_eV": 2.24, "relaxation_energy_eV": 0.85}, "eV in a cell of twice the area": 3.1}}, {"charges": "0/−1", "eV": {"HSE06": 3.09, "HISS": 3.61, "TASK": 2.65, "r²SCAN": 2.51}, "against GaN": {"in the gap": ["HSE06", "HISS", "TASK"], "over the conduction edge": ["r²SCAN"]}, "in_HSE06": {"both_charges_can_be_the_lowest": true, "mass_weighted_distortion_angstrom_root_u": 3.4, "from the edges of GaN, eV": {"over_valence": 3.09, "under_conduction": 0.12}, "from the edges of amorphous HfO₂, eV": {"over_valence": 3.71, "under_conduction": 1.84}, "at the fixed atoms of charge 0": {"vertical_level_eV": 3.84, "relaxation_energy_eV": 0.75}, "at the fixed atoms of charge −1": {"vertical_level_eV": 2.3, "relaxation_energy_eV": 0.79}, "eV in a cell of twice the area": 3.1}}], "U = E(q+1) + E(q−1) − 2E(q), in eV, by q": {"+2": {"HSE06": -0.15, "HISS": -0.15, "TASK": -0.21, "r²SCAN": -0.07}, "+1": {"HSE06": 2.58, "HISS": 2.68, "TASK": 2.72, "r²SCAN": 2.43}, "0": {"HSE06": 0.01, "HISS": -0.01, "TASK": -0.01, "r²SCAN": 0.09}}, "charge_states": [{"charge": "+3", "formation_energy_eV": {"HSE06": -0.11, "HISS": -1.0, "r²SCAN": 1.75}, "in_HSE06": {"net_spin_moment_mu_B": 0, "atoms": [{"atom": "Ga78", "bonds_angstrom": {"N73": 1.859, "N63": 1.861, "N93": 1.876}, "bond_angles_degrees": [118.0, 118.1, 119.3], "iao_charge": 0.89, "iao_charge_in_the_clean_stack": 0.85}, {"atom": "Ga79", "bonds_angstrom": {"N74": 1.859, "N65": 1.863, "N94": 1.871}, "bond_angles_degrees": [118.1, 118.6, 118.7], "iao_charge": 0.88, "iao_charge_in_the_clean_stack": 0.85}, {"atom": "Ga82", "bonds_angstrom": {"N68": 1.859, "N69": 1.859, "N97": 1.873}, "bond_angles_degrees": [117.4, 118.7, 119.0], "iao_charge": 0.9, "iao_charge_in_the_clean_stack": 0.86}, {"atom": "Ga49", "bonds_angstrom": {"N34": 1.867, "N33": 1.867, "N37": 1.883}, "bond_angles_degrees": [118.1, 120.1, 121.7], "iao_charge": 0.88, "iao_charge_in_the_clean_stack": 0.85}, {"atom": "Hf226", "bonds_angstrom": {"O244": 2.066, "O243": 2.152, "O197": 2.162, "O182": 2.178, "O231": 2.233, "O253": 2.274, "O206": 2.45, "O262": 2.771}, "iao_charge": 1.65, "iao_charge_in_the_clean_stack": 1.64}, {"atom": "O233", "bonds_angstrom": {"Hf250": 2.074, "Hf196": 2.118, "Hf214": 2.424, "Hf184": 2.675}, "bond_angles_degrees": [81.1, 88.4, 97.7, 100.2, 151.3, 162.0], "iao_charge": -0.79, "iao_charge_in_the_clean_stack": -0.82}], "distances_across_the_defect_angstrom": {"Ga78–Ga79": 3.86, "Ga79–Ga82": 3.87, "Ga78–Ga82": 3.88, "Ga79–Ga49": 4.02, "Ga78–Ga49": 4.03, "Ga82–Ga49": 4.06}, "broken_bonds_angstrom": {"Hf226–O233": 3.13}, "largest_move_of_a_host_atom_angstrom": {"within 5 Å": 0.62, "beyond": 0.38}, "localised_orbitals": [{"eV": 1.56, "spin": "both", "filling": 0.0, "share_on_the_near_atoms": 0.85, "largest_shares": {"Ga79": 0.16, "Ga78": 0.16, "Ga82": 0.15, "Ga49": 0.06}}, {"eV": 3.91, "spin": "both", "filling": 0.0, "share_on_the_near_atoms": 0.49, "largest_shares": {"Ga79": 0.12, "Ga78": 0.07, "Ga82": 0.05, "N65": 0.03}}, {"eV": 3.95, "spin": "both", "filling": 0.0, "share_on_the_near_atoms": 0.43, "largest_shares": {"Ga79": 0.08, "Ga78": 0.07, "Ga82": 0.06, "N94": 0.03}}], "included_correction_for_periodic_images_eV": 0.78, "near_atoms_angstrom": {"Ga78": [-0.53, -2.16, 0.78], "Ga79": [-1.59, 1.55, 0.78], "Ga82": [2.16, 0.64, 0.77], "Ga49": [-0.03, 0.0, -2.58], "N37": [1.78, 0.54, -2.52], "N63": [0.91, -3.04, -0.01], "N73": [-2.21, -2.28, 0.0], "N74": [-3.08, 0.78, -0.02], "N65": [-0.84, 3.07, 0.0], "N97": [1.78, 0.52, 2.6], "N93": [-0.43, -1.78, 2.62], "N94": [-1.32, 1.28, 2.61], "N33": [-0.47, -1.81, -2.6], "N68": [3.12, -0.76, 0.01], "N69": [2.24, 2.32, -0.01], "Ga109": [0.01, 0.01, 3.25], "N34": [-1.33, 1.33, -2.68], "Hf250": [-0.11, -3.64, -7.26], "O206": [0.22, 3.72, -8.37], "O231": [0.74, -5.49, -7.49], "O244": [3.15, 4.47, -7.98], "O243": [3.37, -4.56, -8.0], "O233": [-0.17, -3.93, -9.31], "Hf214": [1.59, -2.38, -9.91], "O262": [2.26, 2.87, -9.86], "Hf226": [1.75, 5.49, -9.11], "Hf196": [-2.14, -4.69, -9.53], "O253": [2.18, -4.27, -10.6], "O197": [0.92, 4.93, -11.02], "O182": [3.52, 5.38, -10.37], "Hf184": [0.73, -4.96, 11.6]}}, "change of HSE06's formation energy in a cell of twice the area, eV": 0.01}, {"charge": "+2", "formation_energy_eV": {"HSE06": 0.55, "HISS": 0.09, "r²SCAN": 1.82}, "in_HSE06": {"net_spin_moment_mu_B": 1, "atoms": [{"atom": "Ga78", "bonds_angstrom": {"N73": 1.893, "N63": 1.896, "N93": 1.908}, "bond_angles_degrees": [114.4, 114.4, 114.6], "iao_charge": 0.77, "iao_charge_in_the_clean_stack": 0.85}, {"atom": "Ga79", "bonds_angstrom": {"N74": 1.893, "N65": 1.895, "N94": 1.902}, "bond_angles_degrees": [114.1, 114.2, 114.9], "iao_charge": 0.76, "iao_charge_in_the_clean_stack": 0.85}, {"atom": "Ga82", "bonds_angstrom": {"N69": 1.891, "N68": 1.891, "N97": 1.901}, "bond_angles_degrees": [114.3, 114.5, 115.0], "iao_charge": 0.79, "iao_charge_in_the_clean_stack": 0.86}, {"atom": "Ga49", "bonds_angstrom": {"N34": 1.873, "N33": 1.875, "N37": 1.881}, "bond_angles_degrees": [116.4, 118.4, 119.2], "iao_charge": 0.83, "iao_charge_in_the_clean_stack": 0.85}], "distances_across_the_defect_angstrom": {"Ga78–Ga79": 3.47, "Ga79–Ga82": 3.49, "Ga78–Ga82": 3.51, "Ga78–Ga49": 3.64, "Ga79–Ga49": 3.65, "Ga82–Ga49": 3.69}, "largest_move_of_a_host_atom_angstrom": {"within 5 Å": 0.37, "beyond": 0.09}, "hirshfeld_spins": {"Ga79": 0.16, "Ga78": 0.16, "Ga82": 0.15, "Ga49": 0.08}, "hyperfine_couplings_MHz": [{"atom": "Ga78", "isotope": "Ga-69", "isotropic": 91.8, "principal_values": [59.3, 59.5, 156.6]}, {"atom": "Ga79", "isotope": "Ga-69", "isotropic": 87.5, "principal_values": [54.8, 54.9, 152.8]}, {"atom": "Ga82", "isotope": "Ga-69", "isotropic": 68.5, "principal_values": [39.4, 39.6, 126.6]}, {"atom": "Ga49", "isotope": "Ga-69", "isotropic": -31.8, "principal_values": [-42.9, -42.7, -9.8]}], "localised_orbitals": [{"eV": -0.05, "spin": "up", "filling": 1.0, "share_on_the_near_atoms": 0.82, "largest_shares": {"Ga79": 0.14, "Ga78": 0.14, "Ga82": 0.13, "Ga49": 0.07}}, {"eV": 1.31, "spin": "down", "filling": 0.0, "share_on_the_near_atoms": 0.85, "largest_shares": {"Ga79": 0.16, "Ga78": 0.15, "Ga82": 0.14, "Ga49": 0.08}}, {"eV": 3.39, "spin": "up", "filling": 0.0, "share_on_the_near_atoms": 0.52, "largest_shares": {"Ga82": 0.14, "Ga78": 0.13, "N73": 0.04, "N69": 0.04}}, {"eV": 3.59, "spin": "up", "filling": 0.0, "share_on_the_near_atoms": 0.75, "largest_shares": {"Ga79": 0.22, "Ga82": 0.11, "Ga78": 0.11, "N74": 0.05}}], "included_correction_for_periodic_images_eV": 0.35, "near_atoms_angstrom": {"Ga79": [-1.44, 1.39, 0.72], "Ga78": [-0.48, -1.95, 0.72], "Ga82": [1.96, 0.58, 0.72], "Ga49": [-0.03, -0.01, -2.33], "N37": [1.77, 0.52, -2.53], "N65": [-0.84, 3.04, 0.01], "N63": [0.9, -3.03, 0.0], "N74": [-3.07, 0.77, -0.02], "N73": [-2.2, -2.28, 0.01], "N68": [3.1, -0.76, 0.01], "N93": [-0.43, -1.77, 2.62], "N97": [1.77, 0.52, 2.61], "N94": [-1.32, 1.28, 2.62], "N33": [-0.46, -1.81, -2.6], "N69": [2.23, 2.3, -0.01], "N34": [-1.32, 1.3, -2.67], "Ga109": [0.01, 0.01, 3.26]}}, "change of HSE06's formation energy in a cell of twice the area, eV": 0.0}, {"charge": "+1", "formation_energy_eV": {"HSE06": 1.05, "HISS": 1.04, "r²SCAN": 1.81}, "in_HSE06": {"net_spin_moment_mu_B": 0, "atoms": [{"atom": "Ga78", "bonds_angstrom": {"N73": 1.934, "N63": 1.937, "N93": 1.95}, "bond_angles_degrees": [109.5, 109.5, 109.5], "iao_charge": 0.67, "iao_charge_in_the_clean_stack": 0.85}, {"atom": "Ga79", "bonds_angstrom": {"N74": 1.932, "N65": 1.933, "N94": 1.942}, "bond_angles_degrees": [109.3, 109.3, 110.1], "iao_charge": 0.67, "iao_charge_in_the_clean_stack": 0.85}, {"atom": "Ga82", "bonds_angstrom": {"N68": 1.928, "N69": 1.929, "N97": 1.938}, "bond_angles_degrees": [109.7, 109.9, 110.4], "iao_charge": 0.7, "iao_charge_in_the_clean_stack": 0.86}, {"atom": "Ga49", "bonds_angstrom": {"N34": 1.9, "N33": 1.902, "N37": 1.903}, "bond_angles_degrees": [112.6, 114.5, 114.6], "iao_charge": 0.77, "iao_charge_in_the_clean_stack": 0.85}], "distances_across_the_defect_angstrom": {"Ga78–Ga79": 3.14, "Ga79–Ga82": 3.17, "Ga78–Ga82": 3.19, "Ga78–Ga49": 3.3, "Ga79–Ga49": 3.31, "Ga82–Ga49": 3.35}, "largest_move_of_a_host_atom_angstrom": {"within 5 Å": 0.15, "beyond": 0.04}, "localised_orbitals": [{"eV": -0.13, "spin": "both", "filling": 1.0, "share_on_the_near_atoms": 0.76, "largest_shares": {"Ga78": 0.12, "Ga79": 0.12, "Ga82": 0.11, "Ga49": 0.07}}, {"eV": 3.59, "spin": "both", "filling": 0.0, "share_on_the_near_atoms": 0.58, "largest_shares": {"Ga82": 0.17, "Ga78": 0.1, "Ga49": 0.05, "Ga79": 0.05}}, {"eV": 3.69, "spin": "both", "filling": 0.0, "share_on_the_near_atoms": 0.69, "largest_shares": {"Ga49": 0.23, "Ga78": 0.11, "N34": 0.06, "Ga82": 0.05}}, {"eV": 3.83, "spin": "both", "filling": 0.0, "share_on_the_near_atoms": 0.74, "largest_shares": {"Ga79": 0.24, "Ga78": 0.09, "Ga82": 0.09, "Ga49": 0.05}}], "included_correction_for_periodic_images_eV": 0.09, "near_atoms_angstrom": {"Ga78": [-0.44, -1.76, 0.66], "Ga79": [-1.3, 1.26, 0.66], "Ga82": [1.78, 0.53, 0.66], "Ga49": [-0.02, -0.01, -2.11], "N37": [1.76, 0.51, -2.52], "N65": [-0.84, 3.02, 0.02], "N63": [0.89, -3.01, 0.0], "N74": [-3.05, 0.77, -0.01], "N73": [-2.19, -2.27, 0.01], "N68": [3.08, -0.75, 0.01], "N93": [-0.43, -1.76, 2.61], "N97": [1.76, 0.52, 2.6], "N94": [-1.32, 1.27, 2.61], "N33": [-0.46, -1.8, -2.59], "N69": [2.22, 2.29, 0.0], "N34": [-1.31, 1.29, -2.65], "Ga109": [0.01, 0.01, 3.27]}}, "change of HSE06's formation energy in a cell of twice the area, eV": -0.01}, {"charge": "0", "formation_energy_eV": {"HSE06": 4.14, "HISS": 4.66, "r²SCAN": 4.23}, "in_HSE06": {"net_spin_moment_mu_B": 1, "atoms": [{"atom": "Ga78", "bonds_angstrom": {"N73": 1.95, "N63": 1.953, "N93": 2.021}, "bond_angles_degrees": [105.1, 105.7, 110.1], "iao_charge": 0.62, "iao_charge_in_the_clean_stack": 0.85}, {"atom": "Ga79", "bonds_angstrom": {"N65": 1.947, "N94": 1.961, "N74": 1.991}, "bond_angles_degrees": [105.5, 106.0, 110.2], "iao_charge": 0.62, "iao_charge_in_the_clean_stack": 0.85}, {"atom": "Ga82", "bonds_angstrom": {"N69": 1.947, "N97": 1.96, "N68": 1.989}, "bond_angles_degrees": [105.4, 105.9, 111.6], "iao_charge": 0.62, "iao_charge_in_the_clean_stack": 0.86}, {"atom": "Ga49", "bonds_angstrom": {"N33": 1.943, "N34": 1.956, "N37": 1.961}, "bond_angles_degrees": [104.5, 111.7, 111.7], "iao_charge": 0.63, "iao_charge_in_the_clean_stack": 0.85}], "distances_across_the_defect_angstrom": {"Ga79–Ga82": 2.94, "Ga78–Ga49": 2.95, "Ga78–Ga79": 3.07, "Ga78–Ga82": 3.14, "Ga79–Ga49": 3.18, "Ga82–Ga49": 3.26}, "largest_move_of_a_host_atom_angstrom": {"within 5 Å": 0.15, "beyond": 0.08}, "hirshfeld_spins": {"Ga49": 0.16, "Ga82": 0.16, "Ga79": 0.11, "Ga78": 0.11}, "hyperfine_couplings_MHz": [{"atom": "Ga82", "isotope": "Ga-69", "isotropic": 960.9, "principal_values": [919.7, 922.6, 1040.2]}, {"atom": "Ga49", "isotope": "Ga-69", "isotropic": 900.7, "principal_values": [858.0, 861.4, 982.6]}, {"atom": "Ga78", "isotope": "Ga-69", "isotropic": 487.5, "principal_values": [460.6, 463.0, 538.9]}, {"atom": "Ga79", "isotope": "Ga-69", "isotropic": 448.7, "principal_values": [421.3, 423.3, 501.6]}], "localised_orbitals": [{"eV": 0.03, "spin": "down", "filling": 1.0, "share_on_the_near_atoms": 0.74, "largest_shares": {"Ga78": 0.12, "Ga79": 0.11, "Ga82": 0.1, "Ga49": 0.08}}, {"eV": 2.47, "spin": "up", "filling": 1.0, "share_on_the_near_atoms": 0.83, "largest_shares": {"Ga49": 0.16, "Ga82": 0.15, "Ga79": 0.11, "Ga78": 0.11}}, {"eV": 3.69, "spin": "down", "filling": 0.0, "share_on_the_near_atoms": 0.72, "largest_shares": {"Ga82": 0.14, "Ga49": 0.12, "Ga78": 0.1, "Ga79": 0.09}}, {"eV": 3.95, "spin": "up", "filling": 0.0, "share_on_the_near_atoms": 0.45, "largest_shares": {"Ga78": 0.1, "Ga49": 0.09, "Ga79": 0.04, "N93": 0.04}}, {"eV": 4.04, "spin": "down", "filling": 0.0, "share_on_the_near_atoms": 0.39, "largest_shares": {"Ga49": 0.1, "Ga78": 0.06, "Ga79": 0.04, "N37": 0.03}}], "included_correction_for_periodic_images_eV": 0.0, "near_atoms_angstrom": {"Ga78": [-0.44, -1.71, 0.51], "Ga79": [-1.18, 1.26, 0.69], "Ga82": [1.68, 0.6, 0.7], "Ga49": [-0.07, -0.12, -1.95], "N37": [1.71, 0.49, -2.5], "N74": [-2.98, 0.77, 0.02], "N93": [-0.42, -1.73, 2.53], "N68": [3.03, -0.71, 0.04], "N63": [0.89, -3.03, -0.02], "N65": [-0.84, 3.06, 0.02], "N34": [-1.29, 1.25, -2.63], "N73": [-2.22, -2.3, -0.01], "N94": [-1.32, 1.29, 2.65], "N69": [2.26, 2.33, 0.01], "N97": [1.79, 0.54, 2.66], "Ga109": [0.02, 0.03, 3.25], "N33": [-0.49, -1.88, -2.67]}}, "change of HSE06's formation energy in a cell of twice the area, eV": 0.0, "higher_forms_without_the_electronic_search": {"r²SCAN": [{"eV_higher": 0.07, "net_spin_moment_mu_B": 1}]}}, {"charge": "−1", "formation_energy_eV": {"HSE06": 7.23, "HISS": 8.26, "r²SCAN": 6.74}, "in_HSE06": {"net_spin_moment_mu_B": 0, "atoms": [{"atom": "Ga78", "bonds_angstrom": {"N73": 1.971, "N63": 1.973, "N93": 2.131, "Ga49": 2.657}, "bond_angles_degrees": [97.7, 98.0, 100.5, 101.2, 110.5, 146.9], "iao_charge": 0.55, "iao_charge_in_the_clean_stack": 0.85}, {"atom": "Ga79", "bonds_angstrom": {"N65": 1.966, "N94": 1.986, "N74": 2.078, "Ga82": 2.678}, "bond_angles_degrees": [96.6, 98.3, 101.4, 101.6, 111.1, 146.1], "iao_charge": 0.54, "iao_charge_in_the_clean_stack": 0.85}, {"atom": "Ga82", "bonds_angstrom": {"N69": 1.968, "N97": 1.986, "N68": 2.069, "Ga79": 2.678}, "bond_angles_degrees": [97.5, 98.9, 101.1, 101.7, 111.7, 144.6], "iao_charge": 0.54, "iao_charge_in_the_clean_stack": 0.86}, {"atom": "Ga49", "bonds_angstrom": {"N33": 1.977, "N34": 2.006, "N37": 2.012, "Ga78": 2.657}, "bond_angles_degrees": [82.6, 98.7, 109.6, 110.1, 124.1, 128.9], "iao_charge": 0.54, "iao_charge_in_the_clean_stack": 0.85}], "distances_across_the_defect_angstrom": {"Ga78–Ga49": 2.66, "Ga79–Ga82": 2.68, "Ga78–Ga79": 3.04, "Ga78–Ga82": 3.11, "Ga79–Ga49": 3.15, "Ga82–Ga49": 3.21}, "new_bonds_angstrom": {"Ga49–Ga78": 2.66, "Ga79–Ga82": 2.68}, "largest_move_of_a_host_atom_angstrom": {"within 5 Å": 0.31, "beyond": 0.13}, "localised_orbitals": [{"eV": 0.02, "spin": "both", "filling": 1.0, "share_on_the_near_atoms": 0.49, "largest_shares": {"Ga79": 0.06, "Ga78": 0.05, "Ga82": 0.05, "Ga49": 0.05}}, {"eV": 2.52, "spin": "both", "filling": 1.0, "share_on_the_near_atoms": 0.84, "largest_shares": {"Ga49": 0.14, "Ga82": 0.14, "Ga79": 0.12, "Ga78": 0.12}}], "included_correction_for_periodic_images_eV": 0.08, "near_atoms_angstrom": {"Ga78": [-0.44, -1.67, 0.35], "Ga79": [-1.04, 1.29, 0.73], "Ga82": [1.57, 0.67, 0.74], "Ga49": [-0.1, -0.23, -1.86], "N74": [-2.93, 0.78, 0.04], "N93": [-0.42, -1.7, 2.48], "N37": [1.68, 0.47, -2.49], "N68": [2.98, -0.68, 0.06], "N34": [-1.27, 1.21, -2.61], "N63": [0.9, -3.07, -0.04], "N65": [-0.84, 3.11, 0.02], "N73": [-2.26, -2.33, -0.03], "Ga109": [0.02, 0.04, 3.24], "N69": [2.28, 2.36, 0.02], "N94": [-1.33, 1.32, 2.7], "N97": [1.81, 0.56, 2.71], "N33": [-0.51, -1.95, -2.74]}}, "change of HSE06's formation energy in a cell of twice the area, eV": 0.01, "higher_forms_without_the_electronic_search": {"r²SCAN": [{"eV_higher": 0.12, "net_spin_moment_mu_B": 0, "new_bonds_angstrom": {"Ga49–Ga82": 2.68, "Ga78–Ga79": 2.65}}, {"eV_higher": 0.82, "net_spin_moment_mu_B": 0, "new_bonds_angstrom": {"Ga22–Ga49": 2.43, "N37–Ga82": 2.01, "Ga78–Ga79": 2.78}, "broken_bonds_angstrom": {"Ga22–N37": 3.12}}]}}], "to_add_to_HSE06's_formation_energies_eV": {"with N from GaN that is in equilibrium with the element Ga": -1.12}, "HSE06's levels beyond that range, without the electronic search, eV": {"−1/−2": 4.15}, "charges_tried_and_not_held": {"r²SCAN": {"−4": "an electron lay in the stack's own empty states, wholly or in part"}}, "agreement_of_the_functionals": {"formation_energies_of_one_sign": "4 of 5"}, "run_times": ["r²SCAN relaxation in our DFT code, 32 runs (262 to 263 atoms): 140 to 1,665 s each on 16 vCPUs (AMD EPYC, AMD EPYC 9755, Intel Xeon).", "search of the defect's forms with the learned potential PET-MAD, 2 runs (262 atoms): 250 to 300 s each on 16 vCPUs (AMD EPYC).", "r²SCAN single point with a search for lower states in our DFT code, 6 runs (262 to 263 atoms): 175 to 548 s each on 32 vCPUs (AMD EPYC).", "r²SCAN rough single points on the proposed forms in our DFT code, 4 runs (262 atoms): 209 to 476 s each on 16 vCPUs (AMD EPYC, Intel Xeon).", "relaxations with a learned potential, and not DFT, 10 runs (262 atoms): 6 to 11 s each on one shared H100.", "HSE06 relaxation in our DFT code, 2 runs (263 to 526 atoms): 33 to 49 s each on one H200.", "HSE06 single point with a search for lower states in our DFT code, 14 runs (262 to 263 atoms): 1,140 to 3,889 s each on 32 vCPUs (AMD EPYC, Intel Xeon).", "HSE06 relaxation in our DFT code, 6 runs (262 atoms): 303 to 2,217 s each on 32 vCPUs (AMD EPYC, AMD EPYC 9755, Intel Xeon).", "HISS single point with a search for lower states in our DFT code, 6 runs (262 to 263 atoms): 1,463 to 2,413 s each on 32 vCPUs (AMD EPYC, Intel Xeon).", "TASK single point with a search for lower states in our DFT code, 6 runs (262 to 263 atoms): 170 to 462 s each on 32 vCPUs (AMD EPYC).", "HSE06 relaxation in our DFT code, 5 runs (525 atoms): 58 to 146 s each on one H100."]}